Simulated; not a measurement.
{"formula": "MgTi4Zn5", "space_group": "P4/mmm", "property": "relaxed structure and formation energy", "method": {"name": "r²SCAN", "program": "dft", "known_error": "On alloys and other crystals with few anions or none in our tests, it missed measured formation enthalpies by 0.05 eV per atom and volumes by 1.5% on average. Its competing phases and elements may have used any of our builds. Put on one zero, their energies agreed within 0.13 meV per atom in nine of ten, but about one magnetic run in fifty ended in another state."}, "notes": ["A learned potential took the relaxation's first steps, and DFT finished it. No distortion of lower symmetry was looked for, except any that an order of spins or orbitals brings, so the crystal may be unstable against one.", "The hull is built from a list of measured and predicted phases of these elements, in the same method. Most of those were relaxed by a learned potential and then loosely by DFT, which in a few left the potential's cell as it was.", "In our tests the cohesive energies of 22 transition metals missed by 0.4 eV per atom on average, and a compound carries its elements' errors in proportion.", "The states at the Fermi level are averaged over about 0.1 eV.", "A label such as Ti1 counts that element's sites, in the structure's order.", "The formation energy is relative to hcp Mg, ω-Ti (lower in r²SCAN than its usual form) and hcp Zn.", "Our list of phases has no other structure of this formula, so none was compared.", "r²SCAN can give a metal moments that are too large, or that the real one lacks, and can choose the wrong order."], "caution": "Some of these results are doubtful; see the notes after them.", "values": {"formation_energy_eV_per_atom": -0.223, "energy_above_hull_meV_per_atom": 22, "cohesive_energy_eV_per_atom": 3.0, "band_gap_eV": 0.0, "states_at_fermi_level_per_eV_per_atom": 0.38, "unenhanced_sommerfeld_coefficient_mJ_per_K2_per_mol_of_atoms": 0.9, "density_g_per_cm3": 5.76, "volume_Å3_per_atom": 15.65, "magnetic_order": "antiferromagnetic", "kind_of_order_is_decided_in_this_method": false, "net_moment_μB_per_formula_unit": 0.0, "dimensions_of_bonding": 3, "is_polar": false, "nearest_neighbours_Å": {"Ti–Zn": 2.76, "Mg–Zn": 2.83}, "neighbours": {"Mg": "8 Zn at 2.83 Å and 4 Mg at 2.86 Å [cuboctahedron]", "Ti1": "8 Zn (4 at 2.76 and 4 at 2.78 Å) and 4 Ti at 2.86 Å [cuboctahedron]", "Ti2": "8 Zn (4 at 2.77 and 4 at 2.78 Å) and 4 Ti at 2.86 Å [cuboctahedron]", "Zn1": "8 Ti at 2.77 Å and 4 Zn at 2.86 Å [cuboctahedron]", "Zn2": "4 Ti at 2.76 Å, 4 Mg at 2.83 Å and 4 Zn at 2.86 Å [cuboctahedron]", "Zn3": "8 Ti at 2.78 Å and 4 Zn at 2.86 Å [cuboctahedron]"}, "shortest_distances_of_other_pairs_Å": {"Mg–Ti": 3.85}, "lowest_mixture_of_other_formulas": [{"formula": "TiZn", "space_group": "P4/mmm", "share_of_atoms": 0.6, "formation_energy_eV_per_atom": -0.263, "structure_is_by_analogy": true}, {"formula": "TiZn2", "space_group": "P6_3/mmc", "share_of_atoms": 0.3, "formation_energy_eV_per_atom": -0.29, "structure_is_from": "the Materials Project"}, {"formula": "Mg", "share_of_atoms": 0.1}], "energy_above_that_mixture_meV_per_atom": 22}, "structure": {"cell": {"a": 2.861, "c": 19.112}, "sites": [["Mg", "1a", 0, 0, 0], ["Ti", "2g", 0, 0, 0.2015], ["Ti", "2g", 0, 0, 0.4008], ["Zn", "1d", 0.5, 0.5, 0.5], ["Zn", "2h", 0.5, 0.5, 0.1032], ["Zn", "2h", 0.5, 0.5, 0.3011]], "relaxed_in": "r²SCAN", "before_relaxation": {"source": "a calculated one from the Alexandria database", "space_group": "P4/mmm", "cell": {"a": 3.173, "c": 15.854}, "sites": [["Mg", "1a", 0, 0, 0], ["Ti", "2g", 0, 0, 0.2053], ["Ti", "2g", 0, 0, 0.4025], ["Zn", "1d", 0.5, 0.5, 0.5], ["Zn", "2h", 0.5, 0.5, 0.1104], ["Zn", "2h", 0.5, 0.5, 0.306]]}}, "notes_on_the_results": {"notes": ["The crystal's relaxation moved far from the starting structure.", "The magnetic order is undecided, since the lowest states are too close to rank with confidence."]}, "run_times": {"relaxation_and_ground_state": ["The learned potential PET-MAD, first guess at the structure, which DFT may not use (10 atoms): 14 s on 4 vCPUs (AMD EPYC).", "r²SCAN single point, 19 runs: from 8 s (10 atoms, 196 k-points, light settings) to 47 s (10 atoms, 256 k-points, spin-polarised, light settings) on 4 vCPUs (AMD EPYC), summing to 6.8 min.", "r²SCAN single point, 20 runs (spin-polarised): from 7 s (20 atoms, 144 k-points, light settings) to 19 s (10 atoms, 576 k-points) on 16 vCPUs (AMD EPYC), summing to 3.8 min.", "r²SCAN relaxation, 3 runs (10 atoms, spin-polarised): from 11 s (242 k-points, 4 steps) to 29 s (288 k-points, 10 steps) on 16 vCPUs (AMD EPYC), summing to 66 s.", "r²SCAN single point with band energies (10 atoms, 576 k-points, bands at 155 k-points, spin-polarised): 29 s on 16 vCPUs (AMD EPYC).", "Together these used 1.9 vCPU-hours."]}}